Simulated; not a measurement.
{"formula": "Pb2NdAl3O8", "space_group": "Pn-3m", "property": "relaxed structure and formation energy", "method": {"name": "r²SCAN", "program": "Our DFT code, and our DFT code for spin–orbit coupling", "known_error": "On compounds of trivalent lanthanides with 4f in the core in our tests, it missed measured volumes by 1.5% and five formation enthalpies by 0.1 eV per atom on average. Its competing phases and elements may have used any of our builds. Put on one zero, their energies agreed within 0.13 meV per atom in nine of ten, but about one magnetic run in fifty ended in another state."}, "notes": ["A learned potential took the relaxation's first steps, and DFT finished it. No distortion of lower symmetry was looked for, except any that an order of spins or orbitals brings, so the crystal may be unstable against one.", "The values with spin–orbit coupling rest on a further run, with no atom moved. All the others leave it out. In our tests on four compounds of Pb, formation energies lay 0.12 eV per atom below measured enthalpies on average without the coupling, and 0.03 below with it.", "The hull is built from a list of measured and predicted phases of these elements, in the same method. Most of those were relaxed by a learned potential and then loosely by DFT, which in a few left the potential's cell as it was.", "A label such as O1 counts that element's sites, in the structure's order.", "The formation energy is relative to fcc Pb, double hcp Nd, fcc Al and O₂ molecules.", "Our list of phases has no other structure of this formula, so none was compared.", "Nd is calculated as trivalent, with its 4f electrons held in the core, so their moment and levels are left out. Its PAW file is pslibrary's, regenerated with an added f projector that was set by agreement with VASP.", "The gap in r²SCAN is usually too narrow, but the 4f levels that are left out, above all Pr's and Tb's, can really lie inside a wide gap, and make the real one narrower still.", "With spin–orbit coupling a gap in r²SCAN is usually too narrow, so it needn't be nearer the real one than the gap without."], "values": {"formation_energy_eV_per_atom": -2.799, "energy_above_hull_meV_per_atom": 16, "band_gap_eV": 3.36, "gap_is_direct": false, "least_direct_gap_eV": 3.58, "density_g_per_cm3": 5.86, "volume_Å3_per_atom": 15.54, "magnetic_order_without_4f_moments": "none", "formation_energy_with_spin_orbit_eV_per_atom": -2.761, "band_gap_with_spin_orbit_eV": 2.83, "least_direct_gap_with_spin_orbit_eV": 3.03, "dimensions_of_bonding": 3, "is_polar": false, "nearest_neighbours_Å": {"Al–O": 1.74, "Pb–O": 2.32, "Nd–O": 2.35}, "neighbours": {"Pb": "3 O at 2.32 Å [distorted PbO₃ trigonal pyramid]", "Nd": "8 O (2 at 2.35 and 6 at 2.59 Å) [distorted NdO₈ hexagonal bipyramid]", "Al": "4 O at 1.74 Å [AlO₄ tetrahedron, angles 98 to 118°]", "O1": "3 Pb at 2.32 Å and 1 Nd at 2.35 Å", "O2": "2 Al at 1.74 Å (151° apart) and 1 Nd at 2.59 Å"}, "shortest_distances_of_other_pairs_Å": {"Nd–Al": 3.38, "Al–Al": 3.38, "Pb–Pb": 3.58, "Pb–Al": 3.89, "Pb–Nd": 3.98}, "lowest_mixture_of_other_formulas": [{"formula": "Al2O3", "space_group": "R-3c", "share_of_atoms": 0.357, "formation_energy_eV_per_atom": -3.308, "structure_is_from": "the Materials Project"}, {"formula": "NdAlO3", "space_group": "R-3c", "share_of_atoms": 0.357, "formation_energy_eV_per_atom": -3.577, "structure_is_from": "the Materials Project"}, {"formula": "PbO", "space_group": "P4/nmm", "share_of_atoms": 0.286, "formation_energy_eV_per_atom": -1.248, "structure_is_from": "the Materials Project"}], "energy_above_that_mixture_meV_per_atom": 16}, "measured": ["Measured at an unlisted temperature: a = 9.514 Å (Zeitschrift für Naturforschung B 52, 449, 1997; COD 2002822). The relaxed volume is 1.0% larger. In the measured cell, the relaxed fractional coordinates put every atom within 0.04 Å of its measured place.", "Measured: volume 15.38 Å³/atom (diffraction)."], "structure": {"origin_choice": 2, "cell": {"a": 9.546}, "sites": [["Pb", "8e", 0.3827, 0.3827, 0.3827], ["Nd", "4b", 0, 0, 0], ["Al", "12f", 0.5, 0.25, 0.75], ["O", "8e", 0.1418, 0.1418, 0.1418], ["O", "24k", 0.0938, 0.0938, 0.7635]], "relaxed_in": "r²SCAN", "before_relaxation": {"source": "a measured one from the Crystallography Open Database", "space_group": "Pn-3m", "origin_choice": 2, "cell": {"a": 9.514}, "sites": [["Pb", "8e", 0.383, 0.383, 0.383], ["Nd", "4b", 0, 0, 0], ["Al", "12f", 0.5, 0.25, 0.75], ["O", "8e", 0.1414, 0.1414, 0.1414], ["O", "24k", 0.0939, 0.0939, 0.7596]]}}, "notes_on_the_results": {"notes": ["Through its 3 O, Pb shares edges with 3 Pb, and corners with 3 Nd. Through its 8 O, Nd shares edges with 6 Al, and corners with 6 Pb. Through its 4 O, Al shares edges with 2 Nd, and corners with 4 Al (Al–O–Al 151°).", "The relaxed crystal is itself among the listed phases, one from the Materials Project, and the Materials Project or the COD lists a sample in its space group.", "Formation energies here have false steps from one lanthanide to the next. In our tests against measurement, and relative to La₂O₃, the sesquioxides in plain r²SCAN are bound too weakly by 0.4 eV for each Pr, 0.25 for Nd and 0.1 for Sm, and too strongly for Tb to Tm. The steps are smaller in alloys. The energy above the hull mostly cancels these steps. These calculations overstate the lanthanides' contraction. In our r²SCAN tests against measured cells, insulators' volumes were typically 2% too large with Pr or Nd and 1 to 2% too small with Dy to Tm, against 0.5% too large with Y, La or Lu.", "No moments survive from a start with parallel spins.", "The band gap is indirect, from Γ to R. The least direct gap lies at a point near k = (0.49, 0.42, 0.39). Here k is in the reciprocal axes of the conventional cell.", "The earlier builds can't add it with PAW files that hold 4f electrons in the core. The two runs' gaps are 2.84 eV with the coupling and 3.37 eV without it, and the gap that is given adds that change to the ground state's own."]}, "run_times": {"relaxation_and_ground_state": ["The learned potential PET-OMat, first guess at the structure, which DFT may not use (56 atoms): 15 s on 4 vCPUs (AMD EPYC).", "Our DFT code, r²SCAN single point, 2 runs (56 atoms): 11 s (54 k-points) and 12 s (3×3×3 k-mesh, spin-polarised) on 16 vCPUs (AMD EPYC).", "Our DFT code, r²SCAN relaxation (56 atoms, 3×3×3 k-mesh, 5 steps): 17 s on 16 vCPUs (AMD EPYC).", "Our DFT code, r²SCAN single point with band energies, 3 runs (56 atoms, 3×3×3 k-mesh): from 12 s (bands at 9 k-points) to 23 s (bands at 30 k-points) on 16 vCPUs (AMD EPYC), summing to 51 s.", "Our DFT code, r²SCAN single point with band energies (56 atoms, 2×2×2 k-mesh, bands at 11 k-points): 30 s on 16 vCPUs (Intel Xeon).", "Our DFT code, r²SCAN+SOC single point with band energies (56 atoms, 2×2×2 k-mesh, bands at 11 k-points, with a search for the band edges over many further k-points): 4.8 min on 16 vCPUs (Intel Xeon).", "Together these used 1.8 vCPU-hours."]}}